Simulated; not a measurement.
{"material": "amorphous Sc₀.₇Mg₀.₃O₁.₃₅ on monolayer WS₂", "family": "amorphous insulators on monolayer channels", "design": {"channel": "WS2", "host": "Sc", "guest": "Mg", "share": 0.3, "nitrogen": 0}, "what": "one periodic stack of amorphous Sc₀.₇Mg₀.₃O₁.₃₅ and monolayer WS₂, with two interfaces", "formula": "Mg16Sc38W12H8O77S24", "method": "A stack is periodic, with one perfect trigonal prismatic sheet of 12 formula units between the two faces of a film of the insulator. The film was melted and quenched alone by the learned potential PET-MAD, with every mass set to 25 u, and four hydrogens on each face, which extra anions balance (two H₂O in an oxide). Restraints kept it within 21 Å, the anions apart, and each hydrogen on an anion near its face. That potential, with D3's dispersion, laid the sheet on the film and set the stack's height. Then r²SCAN+rVV10 relaxed its atoms for up to about eight steps at Γ, and r²SCAN at one other k-point lined up the sheet and the film's middle by the potentials at their atoms. The insulator's edges are medians over 6 cells of the glass alone, which PET-MAD quenched and r²SCAN relaxed. They are from PBE0 with 1/ε∞ of exact exchange, in one snapshot of PET-MAD's zero-point and 300 K vibrations. The sheet is cut from the 2H crystal, as r²SCAN+rVV10 relaxes that. Its edges are the free sheet's in HSE06, each moved as spin–orbit coupling moves r²SCAN's. The code is our DFT code, but for the crystal, the spin–orbit shifts and the glass's ε∞, which are VASP's.", "check_against_measurements": {"summary": "This method failed its check, against 20 barriers for holes by photoemission on MoS₂ and WS₂ of one or more layers. A change of insulator was 1.31 eV off (root mean square), where 0.5 was allowed and predicting no change gives 1.28. The values were 1.0 eV off, and the worst, one each of TiO₂ and ZnO, 2.5 eV. Three changes of channel on silica were 0.95 eV off, against 0.57. Six conduction edges by internal photoemission were from 0.4 eV too low to 1.4 eV too high. These figures are from before hydrogen was tethered to the anions in the melt. The channel's gap, which the barrier for electrons subtracts, is unchecked, as are the density, the permittivity and the bonds.", "properties": {}}, "caveats": ["The barriers rest on the dipoles of the film's faces, which the potential and the assumed amount of hydrogen set, and the standard errors leave that out. The potential feels no long-range field, and nothing keeps a film unpolarised. So a stack's barriers are for the film's middle, between faces whose own can differ by 2 eV. An insulator that is grown on a sheet may meet it quite differently, and its screening of the sheet's gap isn't included.", "A stack has a gap if r²SCAN gives it over 0.3 eV at its one k-point. The others are averaged in, and the mean is unsound if they are the majority.", "By our own rule, a cell is partly crystallised if its cations' strongest Bragg peak is over half a perfect crystal's. Glassy ones have 0.15 to 0.4 of it, and some lie between.", "The hybrid's gaps of these glasses can miss those of real films by about 2 eV either way. Silica's is 9.9 eV against a measured 8.9 (Afanas'ev and Stesmans, 2000).", "The quick quench leaves defects in some films, such as molecules of water, or silicon with under four anions."], "this_stack": {"electron_barrier_ev": 2.027, "hole_barrier_ev": 1.729, "r2scan_gap_at_one_k_point_ev": 2.414}, "mean_of_all_stacks": {"electron_barrier_ev": 2.591, "hole_barrier_ev": 1.164, "percent_with_a_gap": 100.0}, "partly_crystallised": false, "strongest_bragg_peak_of_the_cations": 0.407, "closest_pair_across_without_hydrogen": {"atoms": "S–O", "angstrom": 2.82}, "hydrogens_on_no_anion": 0, "oxygens_with_two_or_more_hydrogens": 0, "quench_ps": 14.7, "structure_from_learned_potential": {"lattice_angstrom": [[10.97, 0.0, 0.0], [-5.485, 9.5, 0.0], [0.0, 0.0, 24.628]], "sites_fractional": [["W", 0.176, 0.6963, 0.0616], ["S", 0.8422, 0.3628, 0.9972], ["S", 0.8428, 0.3654, 0.1232], ["W", 0.3424, 0.0302, 0.0614], ["S", 0.0104, 0.6973, 0.9978], ["S", 0.0089, 0.6959, 0.1248], ["W", 0.1747, 0.1958, 0.0615], ["S", 0.8423, 0.8624, 0.9982], ["S", 0.8425, 0.8631, 0.1253], ["W", 0.3427, 0.5306, 0.0618], ["S", 0.0089, 0.196, 0.9979], ["S", 0.0083, 0.1971, 0.1249], ["W", 0.5089, 0.8625, 0.0611], ["S", 0.1769, 0.5303, 0.9983], ["S", 0.1752, 0.5298, 0.125], ["W", 0.5087, 0.363, 0.0614], ["S", 0.1757, 0.0295, 0.9981], ["S", 0.1763, 0.0303, 0.1251], ["W", 0.6755, 0.6962, 0.0618], ["S", 0.342, 0.363, 0.9982], ["S", 0.3417, 0.3636, 0.124], ["W", 0.843, 0.0294, 0.0614], ["S", 0.5092, 0.6962, 0.9981], ["S", 0.509, 0.6976, 0.1255], ["W", 0.6756, 0.1968, 0.0607], ["S", 0.3425, 0.8633, 0.998], ["S", 0.3431, 0.864, 0.1246], ["W", 0.8423, 0.5305, 0.0605], ["S", 0.5083, 0.197, 0.998], ["S", 0.5097, 0.1967, 0.1246], ["W", 0.009, 0.8631, 0.0617], ["S", 0.6744, 0.5294, 0.9977], ["S", 0.6753, 0.5288, 0.1245], ["W", 0.0094, 0.3634, 0.061], ["S", 0.6764, 0.0292, 0.9981], ["S", 0.6752, 0.0296, 0.1235], ["O", 0.2302, 0.349, 0.8509], ["Mg", 0.7821, 0.3909, 0.2519], ["O", 0.3234, 0.7238, 0.6524], ["O", 0.3716, 0.3724, 0.6224], ["Sc", 0.1376, 0.9941, 0.5933], ["O", 0.3192, 0.1493, 0.5539], ["Sc", 0.0973, 0.2277, 0.7868], ["Sc", 0.0182, 0.5512, 0.8034], ["O", 0.0572, 0.7794, 0.4708], ["O", 0.3585, 0.0099, 0.758], ["Sc", 0.8736, 0.3356, 0.4832], ["Sc", 0.4255, 0.2051, 0.6286], ["Sc", 0.4798, 0.1868, 0.367], ["Sc", 0.306, 0.5438, 0.3247], ["O", 0.2179, 0.1086, 0.6657], ["O", 0.459, 0.6016, 0.4555], ["Sc", 0.6387, 0.3633, 0.7636], ["Sc", 0.4538, 0.9784, 0.4508], ["Sc", 0.1406, 0.721, 0.6635], ["O", 0.8659, 0.3166, 0.5706], ["Sc", 0.6308, 0.0922, 0.2894], ["Sc", 0.4138, 0.4455, 0.8046], ["O", 0.0254, 0.8089, 0.2671], ["O", 0.4981, 0.0086, 0.362], ["O", 0.8529, 0.4661, 0.7422], ["Mg", 0.678, 0.1625, 0.6052], ["O", 0.9858, 0.1562, 0.7106], ["O", 0.664, 0.9357, 0.2668], ["O", 0.9601, 0.2668, 0.4178], ["O", 0.6649, 0.218, 0.4394], ["O", 0.7623, 0.5859, 0.6547], ["O", 0.0718, 0.5343, 0.8763], ["Sc", 0.3113, 0.6293, 0.4887], ["Mg", 0.5535, 0.4919, 0.6613], ["Mg", 0.3451, 0.809, 0.3527], ["O", 0.7635, 0.8422, 0.5248], ["O", 0.2606, 0.3482, 0.3543], ["Sc", 0.4546, 0.101, 0.8357], ["O", 0.1922, 0.8462, 0.591], ["O", 0.2938, 0.0971, 0.3315], ["O", 0.0463, 0.0036, 0.5246], ["Sc", 0.7562, 0.0899, 0.4121], ["O", 0.7275, 0.0046, 0.6024], ["Sc", 0.9322, 0.3375, 0.7109], ["O", 0.0901, 0.2455, 0.5863], ["Mg", 0.0206, 0.9802, 0.7044], ["O", 0.6092, 0.9136, 0.7257], ["Sc", 0.6168, 0.7621, 0.4058], ["O", 0.5254, 0.0432, 0.532], ["O", 0.3021, 0.7085, 0.2785], ["O", 0.5442, 0.4075, 0.3746], ["O", 0.6264, 0.1837, 0.7847], ["O", 0.0807, 0.5361, 0.5025], ["O", 0.9436, 0.9599, 0.6257], ["O", 0.1542, 0.5367, 0.3741], ["O", 0.5101, 0.3026, 0.701], ["Mg", 0.2339, 0.2145, 0.294], ["Sc", 0.1031, 0.9406, 0.3404], ["Mg", 0.392, 0.8972, 0.592], ["Mg", 0.1081, 0.6806, 0.2811], ["O", 0.5881, 0.623, 0.5869], ["Sc", 0.2877, 0.5884, 0.724], ["O", 0.7917, 0.9373, 0.3823], ["O", 0.9688, 0.4809, 0.2817], ["O", 0.3832, 0.2906, 0.2418], ["O", 0.8762, 0.6838, 0.555], ["O", 0.1722, 0.6754, 0.7475], ["O", 0.4176, 0.6263, 0.7896], ["Mg", 0.0593, 0.6962, 0.5399], ["O", 0.0485, 0.8156, 0.7019], ["Sc", 0.5472, 0.4397, 0.2895], ["Mg", 0.2132, 0.0829, 0.4758], ["Sc", 0.0916, 0.6605, 0.4198], ["O", 0.0646, 0.9987, 0.4159], ["O", 0.4769, 0.6146, 0.6869], ["O", 0.477, 0.0519, 0.6434], ["Mg", 0.323, 0.1725, 0.7424], ["Mg", 0.6104, 0.6114, 0.5078], ["Sc", 0.9525, 0.3901, 0.3522], ["O", 0.5924, 0.9074, 0.4476], ["O", 0.5216, 0.4083, 0.4872], ["Sc", 0.6365, 0.9282, 0.5269], ["O", 0.8054, 0.8345, 0.7168], ["O", 0.8199, 0.1151, 0.4971], ["Sc", 0.415, 0.6262, 0.6079], ["Mg", 0.8401, 0.0135, 0.3082], ["Sc", 0.0743, 0.4344, 0.5827], ["O", 0.7386, 0.5438, 0.2556], ["Sc", 0.8495, 0.6666, 0.7326], ["O", 0.2747, 0.342, 0.7426], ["O", 0.4645, 0.5583, 0.2733], ["O", 0.2231, 0.269, 0.4645], ["O", 0.1274, 0.4369, 0.6684], ["O", 0.6368, 0.5595, 0.7678], ["O", 0.3046, 0.7789, 0.4407], ["O", 0.0408, 0.0871, 0.3126], ["Mg", 0.5039, 0.7522, 0.2657], ["O", 0.124, 0.0519, 0.7759], ["O", 0.392, 0.1209, 0.4461], ["O", 0.2741, 0.4978, 0.5534], ["O", 0.031, 0.3714, 0.7802], ["O", 0.9662, 0.7058, 0.8025], ["O", 0.7384, 0.6711, 0.438], ["Sc", 0.7874, 0.0092, 0.6804], ["Sc", 0.7104, 0.4771, 0.4299], ["O", 0.4537, 0.2831, 0.8127], ["O", 0.6074, 0.2714, 0.3004], ["Sc", 0.1847, 0.2817, 0.6607], ["O", 0.7632, 0.431, 0.5045], ["Sc", 0.0938, 0.198, 0.3995], ["Mg", 0.2889, 0.3237, 0.5434], ["O", 0.8074, 0.1743, 0.332], ["O", 0.8911, 0.4889, 0.405], ["O", 0.2551, 0.931, 0.8565], ["Mg", 0.3975, 0.4054, 0.4257], ["O", 0.7518, 0.1807, 0.6828], ["O", 0.0126, 0.5717, 0.6121], ["O", 0.6113, 0.3056, 0.591], ["O", 0.1473, 0.7841, 0.3535], ["Sc", 0.9195, 0.8426, 0.4713], ["Sc", 0.544, 0.0529, 0.7203], ["O", 0.4363, 0.7699, 0.5484], ["O", 0.7242, 0.2074, 0.2216], ["Sc", 0.7914, 0.7554, 0.6046], ["Sc", 0.9216, 0.0735, 0.5567], ["Sc", 0.5461, 0.2467, 0.5093], ["Sc", 0.8038, 0.4822, 0.5867], ["O", 0.471, 0.7205, 0.3525], ["Sc", 0.6012, 0.7314, 0.7467], ["Sc", 0.1521, 0.8743, 0.7826], ["O", 0.5511, 0.0792, 0.8966], ["H", 0.7764, 0.1763, 0.2002], ["H", 0.3737, 0.3402, 0.2111], ["H", 0.0193, 0.8467, 0.2327], ["H", 0.8183, 0.6384, 0.2575], ["H", 0.0728, 0.5727, 0.9113], ["H", 0.2252, 0.8896, 0.8919], ["H", 0.6501, 0.1124, 0.9], ["H", 0.1966, 0.4078, 0.867]]}, "structure_after_r2scan": {"lattice_angstrom": [[10.97, 0.0, 0.0], [-5.485, 9.5, 0.0], [0.0, 0.0, 24.628]], "sites_fractional": [["W", 0.2505, 0.7577, 0.0551], ["S", 0.9165, 0.4241, 0.9903], ["S", 0.9155, 0.4234, 0.1178], ["W", 0.417, 0.0909, 0.0539], ["S", 0.0845, 0.757, 0.9905], ["S", 0.0827, 0.7577, 0.118], ["W", 0.2502, 0.2577, 0.0535], ["S", 0.9174, 0.9237, 0.9895], ["S", 0.9172, 0.9245, 0.1173], ["W", 0.417, 0.5912, 0.054], ["S", 0.0841, 0.2588, 0.9897], ["S", 0.0834, 0.2568, 0.1175], ["W", 0.5824, 0.9234, 0.0535], ["S", 0.2503, 0.5915, 0.991], ["S", 0.25, 0.5899, 0.1183], ["W", 0.5837, 0.4247, 0.054], ["S", 0.2508, 0.0912, 0.9898], ["S", 0.2499, 0.091, 0.1174], ["W", 0.7504, 0.7578, 0.0536], ["S", 0.4173, 0.4249, 0.99], ["S", 0.4167, 0.4245, 0.1173], ["W", 0.918, 0.0909, 0.053], ["S", 0.5831, 0.7572, 0.9899], ["S", 0.5837, 0.7577, 0.1176], ["W", 0.7494, 0.2575, 0.0536], ["S", 0.4148, 0.9225, 0.9906], ["S", 0.4181, 0.9253, 0.1183], ["W", 0.9165, 0.5906, 0.054], ["S", 0.583, 0.2585, 0.9903], ["S", 0.5832, 0.258, 0.1175], ["W", 0.0838, 0.9243, 0.0537], ["S", 0.7504, 0.5908, 0.99], ["S", 0.7504, 0.5917, 0.1176], ["W", 0.083, 0.4239, 0.0541], ["S", 0.7499, 0.0905, 0.9897], ["S", 0.7513, 0.0896, 0.1157], ["O", 0.2047, 0.337, 0.8524], ["Mg", 0.7642, 0.3786, 0.255], ["O", 0.3039, 0.7056, 0.6549], ["O", 0.3499, 0.3546, 0.6252], ["Sc", 0.1158, 0.9771, 0.5956], ["O", 0.2982, 0.1321, 0.5563], ["Sc", 0.0739, 0.2099, 0.7894], ["Sc", 0.0004, 0.5313, 0.8055], ["O", 0.0433, 0.7669, 0.4746], ["O", 0.3365, 0.9913, 0.7614], ["Sc", 0.8548, 0.3195, 0.4854], ["Sc", 0.4041, 0.1862, 0.6312], ["Sc", 0.4609, 0.171, 0.3692], ["Sc", 0.2855, 0.5279, 0.3262], ["O", 0.1966, 0.0901, 0.6684], ["O", 0.44, 0.585, 0.4576], ["Sc", 0.6178, 0.3467, 0.7663], ["Sc", 0.431, 0.9601, 0.4537], ["Sc", 0.121, 0.7032, 0.6669], ["O", 0.8452, 0.2985, 0.5737], ["Sc", 0.611, 0.0802, 0.2888], ["Sc", 0.3904, 0.4275, 0.8089], ["O", 0.0082, 0.7949, 0.2689], ["O", 0.4828, 0.9949, 0.3631], ["O", 0.8322, 0.4495, 0.7442], ["Mg", 0.6564, 0.1442, 0.6079], ["O", 0.9663, 0.1381, 0.7123], ["O", 0.6453, 0.9244, 0.2668], ["O", 0.9388, 0.2497, 0.4192], ["O", 0.6437, 0.2046, 0.4407], ["O", 0.7426, 0.5695, 0.6573], ["O", 0.0903, 0.5167, 0.8731], ["Sc", 0.2904, 0.6098, 0.491], ["Mg", 0.5331, 0.4733, 0.663], ["Mg", 0.3269, 0.7934, 0.3554], ["O", 0.7418, 0.8242, 0.5265], ["O", 0.2383, 0.3324, 0.3557], ["Sc", 0.4347, 0.0855, 0.8378], ["O", 0.1706, 0.8293, 0.5949], ["O", 0.275, 0.0844, 0.3333], ["O", 0.0245, 0.987, 0.5268], ["Sc", 0.7321, 0.075, 0.4127], ["O", 0.7059, 0.9861, 0.6046], ["Sc", 0.9094, 0.3199, 0.7126], ["O", 0.0687, 0.2264, 0.5888], ["Mg", 0.0001, 0.9622, 0.7069], ["O", 0.5892, 0.8952, 0.7283], ["Sc", 0.598, 0.7474, 0.4083], ["O", 0.5039, 0.0258, 0.5339], ["O", 0.2833, 0.6939, 0.281], ["O", 0.5245, 0.3915, 0.3755], ["O", 0.6047, 0.1664, 0.7871], ["O", 0.0602, 0.5187, 0.5052], ["O", 0.9209, 0.9406, 0.6282], ["O", 0.1364, 0.5226, 0.3766], ["O", 0.4887, 0.2842, 0.7037], ["Mg", 0.2125, 0.1991, 0.2954], ["Sc", 0.0837, 0.9259, 0.3424], ["Mg", 0.3705, 0.8783, 0.5947], ["Mg", 0.0899, 0.6672, 0.284], ["O", 0.5675, 0.6033, 0.5883], ["Sc", 0.2711, 0.5698, 0.7251], ["O", 0.7693, 0.9234, 0.3828], ["O", 0.9505, 0.4678, 0.2842], ["O", 0.3572, 0.2801, 0.2409], ["O", 0.8561, 0.6665, 0.5569], ["O", 0.1482, 0.6478, 0.7489], ["O", 0.3982, 0.6085, 0.7917], ["Mg", 0.0402, 0.6788, 0.5432], ["O", 0.0298, 0.7983, 0.7066], ["Sc", 0.5258, 0.4218, 0.2905], ["Mg", 0.1922, 0.0647, 0.4778], ["Sc", 0.0727, 0.6459, 0.4225], ["O", 0.0428, 0.98, 0.4179], ["O", 0.4613, 0.5994, 0.6888], ["O", 0.4563, 0.0337, 0.6459], ["Mg", 0.3018, 0.1556, 0.7452], ["Mg", 0.5914, 0.5944, 0.5093], ["Sc", 0.9351, 0.3759, 0.3548], ["O", 0.5726, 0.8931, 0.4495], ["O", 0.5043, 0.3915, 0.4876], ["Sc", 0.6158, 0.9111, 0.529], ["O", 0.7872, 0.8174, 0.7208], ["O", 0.7988, 0.0994, 0.4989], ["Sc", 0.3958, 0.6076, 0.6099], ["Mg", 0.8204, 0.0016, 0.3093], ["Sc", 0.0538, 0.4163, 0.5855], ["O", 0.7151, 0.5271, 0.254], ["Sc", 0.8298, 0.6488, 0.7361], ["O", 0.253, 0.3264, 0.7453], ["O", 0.4461, 0.5443, 0.2754], ["O", 0.2034, 0.2516, 0.4663], ["O", 0.1076, 0.4184, 0.6711], ["O", 0.6179, 0.5423, 0.7713], ["O", 0.2858, 0.7604, 0.4428], ["O", 0.0201, 0.0709, 0.3152], ["Mg", 0.4877, 0.7398, 0.271], ["O", 0.1026, 0.0351, 0.7791], ["O", 0.3712, 0.1033, 0.4478], ["O", 0.2533, 0.4792, 0.5556], ["O", 0.9937, 0.3405, 0.7838], ["O", 0.9488, 0.6852, 0.8069], ["O", 0.7209, 0.6554, 0.4397], ["Sc", 0.7673, 0.991, 0.6828], ["Sc", 0.6897, 0.4592, 0.4321], ["O", 0.4314, 0.2649, 0.8153], ["O", 0.5844, 0.2559, 0.3005], ["Sc", 0.1629, 0.2629, 0.6635], ["O", 0.7443, 0.4139, 0.5073], ["Sc", 0.0722, 0.1797, 0.4015], ["Mg", 0.2653, 0.3039, 0.5458], ["O", 0.7867, 0.1627, 0.3323], ["O", 0.8725, 0.4726, 0.4078], ["O", 0.2364, 0.9165, 0.8606], ["Mg", 0.3777, 0.3886, 0.4272], ["O", 0.7297, 0.1613, 0.6855], ["O", 0.9926, 0.5536, 0.6153], ["O", 0.5901, 0.289, 0.5935], ["O", 0.1286, 0.77, 0.3564], ["Sc", 0.9008, 0.8246, 0.4741], ["Sc", 0.5232, 0.0337, 0.7227], ["O", 0.4157, 0.7516, 0.5506], ["O", 0.7058, 0.2006, 0.2203], ["Sc", 0.7699, 0.7367, 0.6066], ["Sc", 0.8992, 0.0564, 0.5587], ["Sc", 0.5262, 0.23, 0.5116], ["Sc", 0.7839, 0.4647, 0.5893], ["O", 0.4516, 0.7044, 0.3551], ["Sc", 0.5826, 0.7137, 0.75], ["Sc", 0.13, 0.8604, 0.7868], ["O", 0.5511, 0.0791, 0.8969], ["H", 0.7599, 0.1707, 0.1994], ["H", 0.3514, 0.3449, 0.216], ["H", 0.0031, 0.8357, 0.235], ["H", 0.7933, 0.6227, 0.2549], ["H", 0.1395, 0.5877, 0.9001], ["H", 0.1981, 0.8847, 0.8963], ["H", 0.6502, 0.1208, 0.8896], ["H", 0.1705, 0.4012, 0.8638]]}, "definitions": "The barrier for holes is the channel's valence edge less the insulator's, and that for electrons is the insulator's conduction edge less the channel's. By our own rule, the glass's valence edge passes over one filled level for every 20 anions, which in oxides usually puts it 0.2 to 0.7 eV under the highest, and with nitrogen can put it further. Its conduction edge passes over up to as many empty levels that are spread over fewer than ten atoms.", "run_times": ["r²SCAN and HSE06 on the channel in our DFT code, 2 runs (3 to 12 atoms): 22 to 28 s each on 16 vCPUs (AMD EPYC, Intel Xeon).", "melt, quench and vibrations of the glass with PET-MAD, 6 runs (113 atoms): 2,331 to 2,720 s each on 4 vCPUs (AMD EPYC).", "r²SCAN relaxation of the glass in our DFT code, 6 runs (113 atoms): 90 to 636 s each on 16 vCPUs (AMD EPYC).", "levels of the glass in our DFT code, once with HSE06 and twice with dielectric-dependent PBE0, 6 runs (113 atoms): 336 to 521 s each on 16 vCPUs (AMD EPYC).", "melt and quench of the film with PET-MAD, 16 runs (139 atoms): 885 to 2,662 s each on 4 vCPUs (AMD EPYC, Intel Xeon).", "relaxation of the sheet on the film with PET-MAD and D3, 16 runs (175 atoms): 467 to 805 s each on 4 vCPUs (AMD EPYC).", "r²SCAN+rVV10 relaxation of the stack in our DFT code, 16 runs (175 atoms): 71 to 154 s each on 16 vCPUs (AMD EPYC, Intel Xeon)."]}